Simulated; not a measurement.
{"formula": "TlPHSe3", "space_group": "C2/m", "property": "orbital make-up of the electronic states", "method": {"name": "r²SCAN+rVV10, with Löwdin's projections of the states", "program": "our DFT code", "known_error": "In our tests on 61 crystals, our DFT code and VASP agreed within 0.05 eV on a centre and 1 point on a share nine times in ten, but another choice of orbitals often changes a share by 10 to 60% of itself, and typically moves a centre by 0.1 eV, or by 0.3 for an early metal's d and 0.7 for a metal's p."}, "notes": ["Our DFT code projects the states on free atoms' orbitals, made orthogonal by Löwdin's method, and our own script averages over energy, so counts and shares are approximate.", "A shell's centre is the mean energy of the middle 80% of its filled states, over all its element's atoms, and its marks are the means around their 10% and 90% points. Its count includes its share of the bonds, so a formally empty shell has one too.", "The shares of the highest filled and the lowest empty state are means over any states that are degenerate with them. Those within 0.3 eV can differ, since a flatter band nearby can outweigh that state.", "The rest of the states lies in shells that aren't named, such as most elements' outer s, or in no orbital, as between the atoms.", "These states are calculated without spin–orbit coupling, which would split Se 4p and Tl 6p.", "The remaining notes are on the crystal's structure and ground state.", "Without spin–orbit coupling, a narrow gap in r²SCAN+rVV10 of a compound of Sb, Te, Hg or Tl can be too wide as well as too narrow."], "structure": {"cell": {"a": 12.255, "b": 7.271, "c": 6.881, "beta": 107.84}, "sites": [["Tl", "4i", 0.2055, 0, 0.7095], ["P", "4i", 0.4745, 0, 0.3272], ["H", "4g", 0, 0.2641, 0], ["Se", "4i", 0.2916, 0, 0.2039], ["Se", "8j", 0.0614, 0.2497, 0.2672]], "relaxed_in": "r²SCAN+rVV10", "starting_structure": "a calculated one from the Alexandria database"}, "values": {"filled_shells": {"Tl 6s": {"electrons_per_atom": 2.0, "centre_eV": -4.27, "lower_mark_eV": -5.8, "upper_mark_eV": -1.1}, "Tl 6p": {"electrons_per_atom": 0.9, "centre_eV": null, "lower_mark_eV": null, "upper_mark_eV": -1.2}, "P 3p": {"electrons_per_atom": 3.0, "centre_eV": null, "lower_mark_eV": null, "upper_mark_eV": -3.2}, "H 1s": {"electrons_per_atom": 0.7, "centre_eV": -5.57, "lower_mark_eV": -8.0, "upper_mark_eV": -4.1}, "Se 4p": {"electrons_per_atom": 4.4, "centre_eV": -2.52, "lower_mark_eV": -6.3, "upper_mark_eV": -0.6}}, "shares_within_0.3_eV_of_the_valence_band_top_percent": {"Se 4p": 96, "Tl 6s": 1, "Tl 6p": 1, "P 3p": 1, "the rest": 2}, "shares_within_0.3_eV_of_the_conduction_band_bottom_percent": {"Se 4p": 48, "P 3p": 12, "Tl 6p": 5, "H 1s": 1, "the rest": 34}, "shares_of_the_highest_filled_state_percent": {"Se 4p": 99, "the rest": 1}, "shares_of_the_lowest_empty_state_percent": {"Se 4p": 48, "P 3p": 16, "H 1s": 2, "Tl 6p": 2, "the rest": 32}}, "ground_state": {"method": "r²SCAN+rVV10", "program": "our DFT code", "energy_above_hull_meV_per_atom": 13, "magnetic_order": "none"}, "notes_on_the_results": {"notes": ["Part of Tl 6p lies far down, among the s bands, which pull its lower mark down to −13.7 eV, and can pull its centre too, which comes out at −3.84 eV, so neither is given as a value.", "Part of P 3p lies far down, among the s bands, which pull its lower mark down to −13.3 eV, and can pull its centre too, which comes out at −6.56 eV, so neither is given as a value.", "Energies are from the valence-band top, and states are counted down to −12 eV, or −17 for Tl 6s, Tl 6p, P 3p and Se 4p. A shell may have gaps between its marks, so its centre is a mean and needn't be a level. Weight in a distant band can pull a mark far out, and the centre too."]}, "run_times": {"this_property": ["Our DFT code, r²SCAN+rVV10 single point with density of states (12 atoms, 4×4×4 k-mesh, 9×9×9 k-mesh for the density of states): 30 s on 16 vCPUs (Intel Xeon)."]}}